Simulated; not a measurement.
{"title": "Ir dissolved in hexagonal VN", "series": ["Guests in hexagonal VN, between the sites", "Guests in hexagonal VN, on the N site", "Guests in hexagonal VN, on the V site", "Ir in conducting nitrides, between the sites", "Ir in conducting nitrides, on a metal's site", "Ir in conducting nitrides, on a non-metal's site"], "method": "Plane-wave PAW DFT in our DFT code, in a neutral periodic cell of the ideal crystal, of fixed size, at 0 K, with no zero-point energy or spin–orbit coupling. The learned potential PET-OMat-S 1.0 proposed starting structures, and gives none of the values. r²SCAN relaxed them with quicker settings: a 2×2×2 k-mesh, a smearing of 0.2 eV, coarser grids, larger cores for a host's late metals, and plane waves that fade out around 390 eV. r²SCAN's energies are single points at those structures, on a 6×6×6 mesh (interpolated from a coarser one) with that cutoff at 570 eV and a search for lower electronic and magnetic states, and are extrapolated from a smearing of 0.1 eV to none. PBEsol, RPBE and optB86b-vdW gave single points on the coarse mesh, with spin only where r²SCAN has moments and with those structures stretched to each one's own lattice, and take r²SCAN's correction for the mesh.", "definitions": "A solution energy is that of putting one guest atom in the crystal, and is positive where that costs energy. The guest comes from face-centred cubic Ir. A removed host atom goes to a reservoir at either of two limits. Each is where the host meets that pure element (body-centred cubic V; N₂ gas) or, if that comes first, where the other element's vacancies cost nothing. Each method has its own limits, which are named as in r²SCAN. These are outer bounds, which ignore antisites, the host's other compounds and any that the guest would form. A relaxation volume is by how much the defect would swell the crystal at a fixed shape (which the bulk modulus also assumes), from the cell's pressure. The strain energy is roughly what that swelling would take off the solution energy, and hasn't been taken off. A route's highest saddle includes the making of any vacancy, and so is its activation energy in equilibrium, along its easiest direction. Routes and sites that aren't listed aren't compared, and may be lower.", "known_errors": "These solution energies haven't been checked against measurements. Interstitials' barriers in compounds haven't been checked against measurements. In compounds, activation energies were on average 51% off the measured ones, and 9 of 10 were too high. That misses our mark for the values. In tests, a final mesh 1.6 times as dense moved 9 solution energies by 0.03 eV on average (0.9% of their size, and 0.06 eV at most). Cells of twice the size moved 15 solution energies by 0.05 eV on average (1.4% of their size, and 0.19 eV at most). VASP in our DFT code's place moved 9 solution energies by 0.01 eV on average (0.3% of their size, and 0.03 eV at most).", "doubts": ["Some of these results are doubtful; see the notes after them."], "host": {"name": "hexagonal VN", "structure": "WC type", "space_group": "P-6m2 (187)", "r²SCAN lattice constants, Å": [2.728, 2.728, 2.633], "r²SCAN bulk modulus, GPa": 359, "supercell": "128 sites, at least 10.53 Å from their images", "formation energy, eV per atom": {"r²SCAN": -1.35, "PBEsol": -1.38, "RPBE": -0.97, "optB86b-vdW": -1.37}, "r²SCAN mean Bader charges, e": {"V": 1.49, "N": -1.49}, "r²SCAN chemical potentials, in eV from the pure elements'": {"V-rich": {"V": 0.0, "N": -2.71}, "N-rich": {"V": -2.71, "N": 0.0}}}, "sites": {"on the V site": {"solution energy, eV": {"against pure V": {"r²SCAN": 5.35, "PBEsol": 5.02, "RPBE": 4.9, "optB86b-vdW": 5.05}, "V-rich": {"r²SCAN": 5.35, "PBEsol": 5.02, "RPBE": 4.9, "optB86b-vdW": 5.05}, "N-rich": {"r²SCAN": 2.64, "PBEsol": 2.26, "RPBE": 2.95, "optB86b-vdW": 2.32}}, "agreement": "r²SCAN, PBEsol, RPBE and optB86b-vdW put its value against pure V from 4.90 to 5.35 eV, a spread of 8% of r²SCAN's value.", "in r²SCAN": {"guest's nearest atoms' distances, Å": {"N": [2.11, 2.11, 2.11, 2.11, 2.17, 2.17], "V": [2.66, 2.66, 2.71, 2.71]}, "guest's Bader charge, e": 0.63, "guest's Bader volume, Å³": 13.0, "guest's moment, μB": 0.0, "relaxation volume, Å³": 3.3, "those distances in the perfect crystal, Å": {"N": [2.05, 2.05, 2.05, 2.05, 2.05, 2.05], "V": [2.63, 2.63]}, "guest's distance from the site, Å": 0.04, "largest move of a host atom, Å": 0.09, "strain energy of the fixed cell, eV": 0.01, "atoms around the guest (x y z from it, Å)": "N 1.42 -0.78 1.35; N 1.42 -0.78 -1.35; N -1.42 -0.78 1.35; N -1.42 -0.78 -1.35; N 0.00 1.69 -1.36; N 0.00 1.69 1.36; V 0.00 0.04 -2.66; V 0.00 0.04 2.66; V 1.38 -2.33 0.00; V -1.38 -2.33 0.00; V 2.74 0.03 0.00; V -2.74 0.03 0.00; V 1.36 2.42 0.00; V -1.36 2.42 0.00; N 0.00 -3.11 1.31; N 0.00 -3.11 -1.31; N 2.73 1.62 1.31; N 2.73 1.62 -1.31; N -2.73 1.62 -1.31; N -2.73 1.62 1.31"}}, "on the N site": {"solution energy, eV": {"against pure N": {"r²SCAN": 10.07, "PBEsol": 10.32, "RPBE": 8.88, "optB86b-vdW": 9.97}, "V-rich": {"r²SCAN": 7.36, "PBEsol": 7.57, "RPBE": 6.94, "optB86b-vdW": 7.24}, "N-rich": {"r²SCAN": 10.07, "PBEsol": 10.32, "RPBE": 8.88, "optB86b-vdW": 9.97}}, "agreement": "r²SCAN, PBEsol, RPBE and optB86b-vdW put its value against pure N from 8.88 to 10.32 eV, a spread of 14% of r²SCAN's value.", "in r²SCAN": {"guest's nearest atoms' distances, Å": {"V": [2.19, 2.19, 2.19, 2.43, 2.43, 2.43], "N": [2.25, 2.82, 2.82, 2.82, 2.83, 2.83, 2.83]}, "guest's Bader charge, e": -0.84, "guest's Bader volume, Å³": 15.9, "guest's moment, μB": 0.0, "relaxation volume, Å³": 16.9, "those distances in the perfect crystal, Å": {"V": [2.05, 2.05, 2.05, 2.05, 2.05, 2.05], "N": [2.63, 2.63]}, "guest's distance from the site, Å": 0.43, "largest move of a host atom, Å": 0.39, "strain energy of the fixed cell, eV": 0.3, "atoms around the guest (x y z from it, Å)": "V 0.00 -1.95 -0.99; V 1.69 0.98 -0.99; V -1.69 0.98 -0.99; N 0.00 0.01 -2.25; V 0.00 -1.64 1.79; V -1.42 0.83 1.79; V 1.42 0.83 1.79; N -1.38 -2.42 0.44; N 1.38 -2.42 0.44; N -2.79 0.02 0.44; N 2.79 0.02 0.44; N -1.41 2.41 0.44; N 1.41 2.41 0.44; N 0.00 0.00 3.06; V -2.74 -1.58 -0.88; V 2.74 -1.58 -0.88; V 0.00 3.17 -0.88"}}, "added, as an interstitial": {"solution energy, eV": {"r²SCAN": 13.53, "PBEsol": 13.49, "RPBE": 12.57, "optB86b-vdW": 13.2}, "agreement": "r²SCAN, PBEsol, RPBE and optB86b-vdW put it from 12.57 to 13.53 eV, a spread of 7% of r²SCAN's value.", "in r²SCAN": {"form": "The guest is on a site of N, 0.5 Å from its centre. An atom of N (1.9 Å from the guest) lies off the sites, 1.74 Å from an atom of V.", "guest's nearest atoms' distances, Å": {"N": [1.92, 2.16], "V": [2.19, 2.19, 2.23]}, "guest's Bader charge, e": -0.44, "guest's Bader volume, Å³": 15.1, "guest's moment, μB": 0.0, "relaxation volume, Å³": 25.8, "atoms around the guest (x y z from it, Å)": "N 1.04 -0.60 1.50; N -0.12 0.07 -2.15; V -0.10 -1.97 -0.95; V 1.65 1.07 -0.95; V -1.76 1.02 -0.90; V -1.51 0.88 1.83; V -0.25 -1.72 1.85; V 1.37 1.08 1.85; N 1.30 -2.52 0.39; N 2.83 0.14 0.39; N -1.52 -2.40 0.50; N 1.32 2.52 0.50; N -2.88 0.07 0.50; N -1.50 2.46 0.50; V 2.63 -1.52 -0.84; N -0.20 0.12 3.22; V -2.84 -1.52 -0.82; V -0.10 3.22 -0.82; N 1.30 -2.35 -2.22; N 2.69 0.05 -2.22", "strain energy of the fixed cell, eV": 0.69}}}, "compared": {"V-rich": {"lowest of these sites": {"r²SCAN": "V site", "PBEsol": "V site", "RPBE": "V site", "optB86b-vdW": "V site"}, "each route's highest saddle over the guest on its lowest site, eV": {"as an interstitial": {"r²SCAN": 9.15, "PBEsol": 9.47, "RPBE": 8.61, "optB86b-vdW": 9.07}, "by V vacancies": {"r²SCAN": 6.79, "PBEsol": 7.19, "RPBE": 6.12, "optB86b-vdW": 6.97}, "by N vacancies": {"r²SCAN": 5.49, "PBEsol": 5.98, "RPBE": 5.12, "optB86b-vdW": 5.57}}, "lowest of these routes": {"r²SCAN": "by N vacancies", "PBEsol": "by N vacancies", "RPBE": "by N vacancies", "optB86b-vdW": "by N vacancies"}}, "N-rich": {"lowest of these sites": {"r²SCAN": "V site", "PBEsol": "V site", "RPBE": "V site", "optB86b-vdW": "V site"}, "each route's highest saddle over the guest on its lowest site, eV": {"as an interstitial": {"r²SCAN": 11.86, "PBEsol": 12.22, "RPBE": 10.55, "optB86b-vdW": 11.81}, "by V vacancies": {"r²SCAN": 4.08, "PBEsol": 4.43, "RPBE": 4.18, "optB86b-vdW": 4.23}, "by N vacancies": {"r²SCAN": 13.61, "PBEsol": 14.25, "RPBE": 10.96, "optB86b-vdW": 13.77}}, "lowest of these routes": {"r²SCAN": "by V vacancies", "PBEsol": "by V vacancies", "RPBE": "by V vacancies", "optB86b-vdW": "by V vacancies"}}}, "notes_on_the_results": {"doubts": ["In r²SCAN the guest and a vacancy on the N sites still attract by 0.31 eV when 4.72 Å apart. If that comes from the cell's size, that site's solution, binding and activation energies are off by up to as much.", "The route as an interstitial has doubts, which its own record lists.", "The route by N vacancies has doubts, which its own record lists."]}, "run_times": ["r²SCAN relaxation of the perfect supercell, in our DFT code (128 atoms): 50 s on 16 vCPUs (AMD EPYC).", "r²SCAN single points at the full cutoff, on the fine mesh with a search for lower electronic states, and on the coarse mesh, in our DFT code, 8 runs (128 to 129 atoms): 33 to 73 s each on one H100.", "single points in PBEsol, RPBE, optB86b-vdW, in our DFT code, 4 runs (128 to 129 atoms): 11 to 55 s each on one H100.", "relaxations of a reference crystal or molecule in each functional, in our DFT code, 8 runs (1 to 2 atoms): 5 to 28 s each on 8 vCPUs (AMD EPYC, AMD EPYC 9755).", "a search for single sites' forms with the learned potential PET-OMat-S 1.0, which only proposes structures, 2 runs (128 atoms): 88 to 93 s each on 4 vCPUs (AMD EPYC).", "r²SCAN relaxations of one site, in our DFT code, 2 runs (128 atoms): 207 to 258 s each on 8 vCPUs (AMD EPYC 9755).", "a search for forms and paths with the learned potential PET-OMat-S 1.0, which only proposes structures (129 atoms): 2,214 s on 8 vCPUs (AMD EPYC).", "a stretch of the search for the lowest path, which is many r²SCAN relaxations and elastic bands, in our DFT code (129 atoms): 1,552 s on one H100."]}